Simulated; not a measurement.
{"formula": "Cr5FeRh6", "space_group": "Immm", "property": "orbital make-up of the electronic states", "method": {"name": "r²SCAN, with Löwdin's projections of the states", "program": "our DFT code", "known_error": "In our tests on 61 crystals, our DFT code and VASP agreed within 0.05 eV on a centre and 1 point on a share nine times in ten, but another choice of orbitals often changes a share by 10 to 60% of itself, and typically moves a centre by 0.1 eV, or by 0.3 for an early metal's d and 0.7 for a metal's p."}, "notes": ["Our DFT code projects the states on free atoms' orbitals, made orthogonal by Löwdin's method, and our own script averages over energy, so counts and shares are approximate.", "A shell's centre is the mean energy of the middle 80% of its filled states, over all its element's atoms, and its marks are the means around their 10% and 90% points. Its count includes its share of the bonds, so a formally empty shell has one too.", "Energies are from the Fermi level, and states are counted down to −12 eV, or −17 for Cr 3d. A shell may have gaps between its marks, so its centre is a mean and needn't be a level. Weight in a distant band can pull a mark far out, and the centre too.", "Densities of states are of both spins, and are converged to about 5%, except beside narrow peaks and in dips. Those at the Fermi level are averaged over about 0.1 eV, so beside a steep edge they take in its tail.", "The rest of the states lies in shells that aren't named, such as most elements' outer s, or in no orbital, as between the atoms. Most metals' empty p shells aren't projected on, so their neighbours' counts and shares take in part of that weight.", "The remaining notes are on the crystal's structure and ground state.", "r²SCAN puts the magnetic metals Cr, Fe and Co too low in energy beside many of their compounds, so one that has been made can seem unstable, most of all where that element is among its competing phases.", "r²SCAN can give a metal moments that are too large, or that the real one lacks, and can choose the wrong order.", "r²SCAN's large moments on Cr made several metals' volumes over 5% too large in our tests."], "structure": {"cell": {"a": 3.843, "b": 7.283, "c": 11.548}, "sites": [["Cr", "2a", 0, 0, 0], ["Cr", "4i", 0, 0, 0.3306], ["Cr", "4j", 0.5, 0, 0.1644], ["Fe", "2d", 0.5, 0, 0.5], ["Rh", "4h", 0, 0.2441, 0.5], ["Rh", "8l", 0, 0.2528, 0.1656]], "relaxed_in": "r²SCAN", "starting_structure": "a calculated one from the Alexandria database"}, "values": {"filled_shells": {"Cr 3d": {"electrons_per_atom": 4.9, "centre_eV": -1.99, "lower_mark_eV": -4.4, "upper_mark_eV": -0.4}, "Fe 3d": {"electrons_per_atom": 6.5, "centre_eV": -3.58, "lower_mark_eV": -5.1, "upper_mark_eV": -1.0}, "Rh 4d": {"electrons_per_atom": 8.3, "centre_eV": -2.85, "lower_mark_eV": -4.8, "upper_mark_eV": -0.8}}, "states_at_the_fermi_level_per_eV_per_atom": 0.98, "mean_states_per_eV_per_atom_in_ranges_from_the_fermi_level": {"−1.5 to 0 eV": 1.4, "−0.3 to 0 eV": 1.1, "0 to 0.3 eV": 0.81, "0 to 1.5 eV": 0.74}, "shares_at_the_fermi_level_percent": {"Cr 3d": 38, "Rh 4d": 34, "Fe 3d": 8, "the rest": 21}, "states_at_the_fermi_level_per_eV_per_atom_of_its_element": {"Cr 3d": 0.89, "Fe 3d": 0.9, "Rh 4d": 0.66}}, "ground_state": {"method": "r²SCAN", "program": "our DFT code", "energy_above_hull_meV_per_atom": 4, "magnetic_order": "antiferromagnetic"}, "notes_on_the_results": {"notes": ["Within 1.5 eV of the Fermi level the density of states, per eV and atom and averaged over about 0.1 eV, is highest (1.78) at −0.80 eV. Within 1.5 eV of the Fermi level it is lowest (0.50) at +0.50 eV."]}, "run_times": {"this_property": ["Our DFT code, r²SCAN single point with density of states (24 atoms, 135 k-points, 918-point k-mesh for the density of states, spin-polarised): 3.4 min on 16 vCPUs (AMD EPYC)."]}}